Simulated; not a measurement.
{"formula": "Ti2Ni3Sn2", "space_group": "R3m", "property": "optical response and colour of a metal", "method": {"name": "r²SCAN", "program": "dft", "known_error": "In our tests on 21 metals, its reflectance near 633 nm missed the measured one by 4 percentage points in the median, but by 19 to 28 in copper, TiN and AuAl₂, and in an earlier test by 38 in VN."}, "notes": ["The spectrum is that of independent particles, without local fields or spin–orbit coupling. The free electrons' damping isn't calculated, but taken as 0.1 eV. The transitions between bands are smeared by 0.1 eV, and their lifetimes, which would smooth peaks and dips, are left out.", "A reflectance is a flat surface's at normal incidence, and the colour is that of its mirror reflection in daylight. They and ε are means over polarisations. The film is free-standing and has that mean ε, and the sunlight is AM1.5G. The sphere is far smaller than the wavelength, and a value for a range is a mean over photon energy. The dip is the lowest clear local minimum from 390 to 750 nm, and its place is only rough.", "The lowest plasmon is taken as the first energy at which ε₁ rises through zero with an ε₂ under 2, or under 5 if that zero is sharp. The strongest peak of energy loss can lie far higher. Over 8 eV ε₁ often grazes zero, so the plasmon can be many eV wide, and another zero could have counted. Its energy hasn't been tested against measurement."], "structure": {"cell": {"a": 4.239, "c": 20.736}, "sites": [["Ti", "3a", 0, 0, 0], ["Ti", "3a", 0, 0, 0.4948], ["Ni", "3a", 0, 0, 0.1229], ["Ni", "3a", 0, 0, 0.6223], ["Ni", "3a", 0, 0, 0.873], ["Sn", "3a", 0, 0, 0.2508], ["Sn", "3a", 0, 0, 0.7452]], "relaxed_in": "r²SCAN", "starting_structure": "a guess, made by putting other elements into another crystal's structure, and relaxing or resizing it with learned potentials"}, "values": {"unscreened_plasma_energy_of_free_electrons_eV": 2.09, "polarisation_of_plasmon_and_onset": "none, as they are those of the mean ε", "lowest_plasmon_eV": 15.55, "interband_onset_eV": null, "reflectance_percent": {"450 nm": 47, "550 nm": 46, "633 nm": 45, "650 nm": 46}, "permittivity_at_633_nm": {"ε1": 9.2, "ε2": 16}, "dip_in_reflectance": {"wavelength_nm": 600, "reflectance_percent": 44}, "interband_ε2": {"0.5 eV": 40, "0.75 eV": 32, "1 eV": 20, "1.25 eV": 18, "1.5 eV": 24, "2 eV": 15, "3 eV": 20, "5 eV": 8.0}, "colour_CIELAB": {"L*": 73, "a*": -2, "b*": -2, "C*": 3}, "sunlight_absorbed_by_an_opaque_piece_percent": 51, "daylight_through_a_10_nm_film_percent": 25, "width_of_hyperbolic_range_eV": 0.0, "absorption_of_a_small_sphere_in_water_um2_per_um3": {"400 to 700 nm": 9.5, "700 to 1350 nm": 4.4}, "mean_interband_ε2_from_800_to_2500_nm": 26}, "ground_state": {"method": "r²SCAN", "program": "dft", "energy_above_hull_meV_per_atom": 68, "magnetic_order": "none"}, "notes_on_the_results": {"notes": ["The mean ε₁ first rises through zero at 0.27 eV, but with an ε₂ of 28 that is too damped to count as a plasmon. The lowest zero that is sharp, or has little loss, is the plasmon at 15.55 eV.", "Up to 8 eV, the mean ε₂ of the transitions between bands has local peaks of 44 at 0.6 eV, 24 at 1.5 eV and 21 at 3.2 eV. It is already over 1 at 0.3 eV, the lowest energy that is looked at, so no onset is given. A clear window, in which it stays under 1 just above the plasmon, is looked for only where the plasmon lies under 5 eV.", "At 633 nm, depending on the polarisation, it reflects 45% across c and 43% along c, a contrast of 2 points.", "The absorption of a small sphere of it in water has no strong, clear peak between 0.5 and 5 eV, but rises to 66 μm² per μm³ by 5 eV. The sphere's plasmon needs ε₁ near −3.5 and a small ε₂.", "From 3.36 eV to 3.64 eV, ε₁ is negative for one polarisation and positive for another, and that is the widest of several such stretches. But to count as hyperbolic it has to be larger in size than ε₂ in both, and no such range is 0.05 eV wide. Within that stretch it comes nearest at 3.56 eV, where ε is 0.80 + 18i across c and −0.72 + 17i along c."]}, "run_times": {"this_property": ["r²SCAN single point with independent-particle optics (7 atoms, 500 k-points, 113 bands, k·p interpolation between the k-points): 62 s on 4 vCPUs (AMD EPYC)."]}}